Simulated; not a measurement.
{"formula": "V3Ir", "space_group": "Pm-3n", "property": "sound speeds, the Debye temperature, and rough estimates of the thermal conductivity", "method": {"name": "Christoffel's equation for sound, starting from the crystal as relaxed in vdW-DF-cx", "program": "VASP 6.6.1", "run_in": "vdW-DF-cx", "by_quantity": ["Debye temperature, longitudinal speed of sound, transverse speed of sound: vdW-DF-cx, from the elastic constants"], "in_general": "The elastic constants, from strained cells in the ground state's own method, give the speeds and the Debye temperature. Cahill's model gives the conductivity of a glass, and Slack's formula a rough one for the crystal, with no scattering calculated and the anharmonicity guessed from Poisson's ratio. In our test on 51 measured crystals, with r²SCAN's elastic constants, Slack's was typically off by a factor of 2.6, either way. The ground state's own program gives the stresses. Our own scripts fit the elastic constants to them, and apply the published formulas."}, "values": {"longitudinal_sound_speed_of_a_polycrystal_in_km/s": 6.31, "shear_sound_speed_of_a_polycrystal_in_km/s": 3.46, "Debye_mean_of_the_sound_speeds_in_km/s": 3.84, "highest_sound_speed_in_any_direction_in_km/s": 6.68, "lowest_sound_speed_in_any_direction_in_km/s": 3.17, "acoustic_impedance_of_a_polycrystal_in_MRayl": 68.0, "Debye_temperature_from_the_elastic_constants_in_K": 483, "least_lattice_thermal_conductivity_at_300_K_by_Cahill's_model_in_W/(m_K)": 1.11, "lattice_thermal_conductivity_at_300_K_by_Slack's_formula_in_W/(m_K)": null}, "structure": {"cell": {"a": 4.736}, "sites": [["V", "6c", 0.25, 0, 0.5], ["Ir", "2a", 0, 0, 0]], "relaxed_in": "vdW-DF-cx", "starting_structure": "a measured one from the Crystallography Open Database"}, "notes_on_the_results": {"notes": ["Sound, from the elastic constants by VASP's vdW-DF-cx: in a polycrystal 6.31 km/s lengthwise and 3.46 in shear, from a bulk modulus of 257 GPa, a shear modulus of 129 GPa and a density of 10.79 g/cm³. Its acoustic impedance is 68.0 MRayl.", "The three waves' speeds in km/s are 6.68, 3.17 and 3.17 along a. Over all directions they range from 3.17 to 6.68.", "Debye temperature: 483 K, from a mean speed of 3.84 km/s, which is over the single crystal's directions and weights the slowest waves most.", "Cahill's model gives 1.11 W/(m K) at 300 K for the conductivity that its lattice would have as a glass, which is roughly the least that it could have.", "In vdW-DF-cx it is a metal, whose electrons carry and scatter heat, so Slack's estimate is left out."]}, "run_times": {"this_calculation": ["The learned potential PET-OMat, finite-difference Hessian to precondition DFT's relaxation, 2 runs (8 atoms): 10 to 12 s each on 4 vCPUs (AMD EPYC).", "VASP, vdW-DF-cx relaxation in a fixed cell for the elastic constants, 2 runs (8 atoms, 14×14×14 k-mesh, 3 steps): 15 to 22 min each on 16 vCPUs (AMD EPYC).", "Together these used 10 vCPU-hours."]}}